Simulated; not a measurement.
{"formula": "BaCu2Si2O7", "space_group": "Pnma", "property": "surface energy and band edges", "of": {"face": "(0 0 1)", "termination": "2 O, with 2 Cu at 0.20 Å beneath it as cut"}, "method": {"name": "r²SCAN on a slab, with HSE06 for the band edges that are marked so", "program": "dft", "known_error": "Magnets with a gap are untested, and on ten faces of other crystals ionisation energies were on average 0.8 eV too low in r²SCAN and 0.4 eV off in HSE06, and up to 1.7 and 1.1 too low."}, "notes": ["The slab was started in the crystal's magnetic order, and no other was tried at the face.", "The band edges are the crystal's own, and leave out the face's states in the gap.", "The moments are sizes, for each element's outermost atoms, however deep those lie. Each is within a sphere whose radius is about 0.4 of its atom's shortest bond, so a change in that bond at the face changes the value by that alone.", "The cut parts a slightly buckled plane of atoms, and a face that ends in the whole plane can have very different values.", "The cut breaks 8.9 Ba–O (2.75 to 2.91 Å) and 8.9 Cu–O (1.91 to 1.95 Å) bonds per nm², for the two new faces together.", "The slab's atoms weren't shaken in DFT, so any distortion that orders the orbitals at the face may have been missed. In our tests with a U on six faces whose ions have a choice of orbitals, shaking lowered two surface energies, by 12 and 23%.", "The slab is bare and stoichiometric. A learned potential (PET-OMat) chose its cut and starting positions, from which r²SCAN relaxed it, with its middle held. A reconstruction may have been missed.", "The remaining notes are on the crystal's structure and ground state.", "r²SCAN can choose the wrong magnetic order, or give one to a crystal that really has none."], "caution": "Some of these results are doubtful; see the notes after them.", "values": {"surface_energy_J_per_m2": 1.05, "ionisation_energy_eV": 6.02, "electron_affinity_eV": 4.21, "ionisation_energy_hse06_eV": 7.02, "electron_affinity_hse06_eV": 2.79, "gap_at_face_eV": 1.14, "filled_surface_states_above_valence_top_eV": 0.22, "empty_surface_states_below_conduction_bottom_eV": 0.45, "tensile_surface_stress_averaged_over_directions_N_per_m": -0.7, "outer_atoms_move_out_from_slab_middle_A": {"O": 0.06}, "moment_within_spheres_of_topmost_atoms_μB": {"Cu": 0.51}, "their_moment_within_spheres_in_the_crystal_μB": {"Cu": 0.65}}, "structure": {"cell": {"a": 6.854, "b": 13.147, "c": 6.939}, "sites": [["Ba", "4c", 0.0108, 0.25, 0.0393], ["Cu", "8d", 0.2241, 0.5037, 0.7882], ["Si", "8d", 0.0002, 0.634, 0.4774], ["O", "4c", 0.4044, 0.25, 0.9894], ["O", "8d", 0.0729, 0.1162, 0.7412], ["O", "8d", 0.1695, 0.1332, 0.3596], ["O", "8d", 0.1818, 0.5575, 0.5294]], "relaxed_in": "r²SCAN", "starting_structure": "a measured one from the Crystallography Open Database", "slab": {"atoms": 144, "thickness_A": 20.8, "surface_cell": {"a": 6.85, "b": 13.15, "gamma": 90.0}}}, "ground_state": {"method": "r²SCAN", "program": "dft", "energy_above_hull_meV_per_atom": 6, "magnetic_order": "antiferromagnetic"}, "notes_on_the_results": {"notes": ["Relaxing moves Cu atoms by up to 1.3 Å, so the values are of a face that has rearranged, and may no longer end as it was cut.", "Another cut of this face gives 1.09 J/m².", "The remaining notes are on the crystal's structure and ground state.", "Without a U, the gap in r²SCAN of a compound with moments on an open d shell can be several times too narrow."]}, "run_times": {"this_property": ["The learned potential PET-OMat, first guess at the structure, which DFT may not use (48 atoms): 11 s on 4 vCPUs (Intel Xeon).", "The learned potential PET-OMat, screening and relaxations of candidate slabs, 4 runs: from 4.4 min (at most 96 atoms, 1 face) to 19 min (at most 200 atoms, 7 faces) on 16 vCPUs (AMD EPYC), summing to 37 min.", "r²SCAN relaxation in a fixed cell, 10 runs (spin-polarised, cell with vacuum): from 2.3 min (96 atoms, 6 k-points, 6 steps) to 8.6 min (144 atoms, 8 k-points, 7 steps) on 16 vCPUs (AMD EPYC), summing to 51 min.", "r²SCAN single point, 19 runs (spin-polarised): from 23 s (96 atoms, 2 k-points, cell with vacuum) to 6.8 min (144 atoms, 15 k-points, cell with vacuum) on 16 vCPUs (AMD EPYC), summing to 41 min.", "r²SCAN single point with band energies, 6 runs (spin-polarised): from 29 s (48 atoms, 18 k-points, bands at 1 k-point) to 11 min (144 atoms, 15 k-points, bands at 14 k-points, cell with vacuum) on 16 vCPUs (AMD EPYC), summing to 48 min.", "HSE06 single point with band energies (48 atoms, 18 k-points, bands at 4 k-points, spin-polarised): 2.3 min on 32 vCPUs (AMD EPYC).", "HSE06 single point, 4 runs (96 atoms, spin-polarised, cell with vacuum): from 3.0 min (2 k-points) to 21 min (6 k-points) on 16 vCPUs (AMD EPYC), summing to 32 min.", "Together these used 57 vCPU-hours.", "These runs were for 5 cuts of its faces together."]}}